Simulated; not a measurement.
{"formula": "LaN", "space_group": "Fm-3m", "property": "shifts of the vibrations at Γ with pressure", "method": {"name": "harmonic modes at Γ, from force constants by perturbation theory in r²SCAN, in cells with 1% less and more volume, with the shape and atoms relaxed", "program": "The DFT code, with our own scripts for the modes and their slopes", "known_error": "In our tests on 14 insulators without moments, half of 62 measured slopes, all under 10 cm⁻¹ per GPa, were met within 0.4, and nine in ten within 1.1."}, "notes": ["In our runs in r²SCAN the transverse optical mode of such rare-earth nitrides was soft, and imaginary in LaN, NdN and SmN, whose measured structures are cubic. Other calculations also find cubic LaN unstable at 0 K, but stable at 500 K (Chen et al., arXiv:2104.12879). So the real mode may be much stiffer at room temperature, and any value that rests on it is doubtful.", "A line whose frequency is imaginary or zero is given no shift.", "Polar modes are taken at their transverse frequencies.", "A negative frequency is an imaginary one.", "The remaining notes are on the crystal's structure and ground state.", "A real form can lie above another if it is made at high pressure or temperature. DFT can also misrank two forms, as r²SCAN puts rutile above anatase, and hcp Co above bcc."], "caution": "Some of these results are doubtful; see the notes after them.", "values": {"highest_mode_slope_cm-1_per_GPa": null, "highest_mode_gruneisen_parameter": null, "least_gruneisen_parameter_of_modes_from_50_cm-1": null, "modes": [{"frequency_cm-1": -203, "symmetry": "T1u", "allowed_in": "infrared", "gruneisen_parameter": null, "slope_cm-1_per_GPa": null, "kinetic_energy_and_motion": "N 91%"}], "bulk_modulus_GPa": 131}, "measured": ["Measured: bulk modulus 135 GPa (rocksalt (B1), powder, 300 K, high-pressure XRD).", "Measured: bulk modulus 135.5 GPa (powder, high-pressure XRD)."], "structure": {"cell": {"a": 5.305}, "sites": [["La", "4a", 0, 0, 0], ["N", "4b", 0.5, 0.5, 0.5]], "relaxed_in": "r²SCAN", "starting_structure": "a measured one from the Crystallography Open Database"}, "ground_state": {"method": "r²SCAN", "program": "dft", "energy_above_hull_meV_per_atom": 12, "magnetic_order": "none"}, "notes_on_the_results": {"notes": ["An imaginary frequency means that in r²SCAN the crystal would distort along that vibration. Moving the atoms along the vibration at 203i cm⁻¹ would lower the space group to I4mm, R3m or Imm2, or further, depending on how its components are combined.", "No shift counts as a value, since the structure is unstable as calculated.", "Its harmonic spectrum, by frozen waves, has a mode of 196i cm⁻¹ at Γ, so the crystal may distort at 0 K, and all of this is for the undistorted structure.", "The remaining notes are on the crystal's structure and ground state.", "The crystal lies 12 meV per atom above another structure of this formula, one from our own calculations in space group I4mm.", "In r²SCAN, a gap as narrow as this crystal's is often half the real one, or less."]}, "run_times": {"this_property": ["r²SCAN relaxation in a fixed cell, 3 runs (2 atoms, 1,024 k-points, 1 step): 4 to 5 s each on 4 vCPUs (AMD EPYC), summing to 13 s.", "r²SCAN DFPT Γ-point phonons with their ground state, 3 runs (2 atoms, 1,024 k-points): 9 to 11 s each on 4 vCPUs (AMD EPYC), summing to 30 s.", "Together these used 2.9 vCPU-minutes."]}}